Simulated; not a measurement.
{"formula": "K(HF)(H2PO4)", "space_group": "P2_1/c", "property": "Seebeck coefficient against doping and temperature", "of": {"carriers": "holes"}, "method": {"name": "Boltzmann equation at a constant relaxation time, on r²SCAN's bands with spin–orbit coupling", "program": "The DFT code and BoltzTraP2 26.3.1", "known_error": "In our only tests with gaps over 1 eV in r²SCAN, on three oxides and TiCoSb, whose gaps reach 2.2 eV, it fell short of all 14 measured coefficients, typically by a third. Our checks add no k-points between the lines that a note describes, so a value can occasionally be off by several times what they show, above all where many bands cross near an edge, as in a supercell."}, "notes": ["Each mass is that of one parabolic band with as many holes and the same conductivity or Seebeck coefficient.", "While one sign of carrier conducts, the coefficient depends on how the relaxation time changes with energy, and not on its length. The second set of values has scattering in proportion to the density of states, which in doped crystals missed measurements by more, nearly always falling short, and sometimes had the wrong sign.", "Doping only moves the Fermi level in the static crystal's bands, which is crude at 10²¹ per cm³. Phonon drag and polarons are left out, and whether the crystal can be so doped or so heated isn't calculated.", "The remaining notes are on the crystal's structure and ground state.", "The gap in r²SCAN is typically 20 to 30% too narrow, by our tests."], "caution": "Some of these results are doubtful; see the notes after them.", "values": {"net_doping_per_cm3": [1e+18, 1e+19, 1e+20, 1e+21], "seebeck_coefficient_microvolt_per_K": {"300 K": [734, 535, 337, 141], "600 K": [782, 583, 385, 184], "900 K": [813, 614, 416, 216]}, "seebeck_coefficient_with_scattering_by_density_of_states_microvolt_per_K": {"300 K": [702, 503, 306, 114], "600 K": [759, 561, 362, 163], "900 K": [798, 599, 401, 202]}, "seebeck_coefficient_by_axis_microvolt_per_K": {"best conducting": {"300 K": [741, 542, 344, 148], "600 K": [782, 584, 385, 183], "900 K": [806, 607, 408, 207]}, "second": {"300 K": [null, null, null, null], "600 K": [null, null, null, null], "900 K": [null, null, null, null]}, "third": {"300 K": [704, 506, 309, 136], "600 K": [810, 612, 414, 225], "900 K": [859, 661, 463, 268]}}, "conductivity_over_relaxation_time_1e18_per_ohm_m_s": {"300 K": [0.0038, 0.038, 0.38, 3.4], "600 K": [0.0024, 0.024, 0.24, 2.2], "900 K": [0.0016, 0.016, 0.16, 1.5]}, "conductivity_over_relaxation_time_by_axis_1e18_per_ohm_m_s": {"best conducting": {"300 K": [0.0071, 0.071, 0.7, 6.5], "600 K": [0.0046, 0.046, 0.46, 4.2], "900 K": [0.003, 0.03, 0.3, 2.7]}, "second": {"300 K": [null, null, null, null], "600 K": [null, null, null, null], "900 K": [null, null, null, null]}, "third": {"300 K": [0.00036, 0.0036, 0.035, 0.26], "600 K": [0.00023, 0.0023, 0.023, 0.21], "900 K": [0.00018, 0.0018, 0.018, 0.17]}}, "fermi_level_below_the_valence_band_top_eV": {"300 K": [-0.17, -0.11, -0.04, 0.03], "600 K": [-0.39, -0.27, -0.15, -0.02], "900 K": [-0.63, -0.45, -0.27, -0.08]}, "conductivity_mass_in_electron_masses": {"300 K": [7.3, 7.3, 7.4, 8.2], "600 K": [12, 12, 12, 13], "900 K": [17, 17, 18, 19]}, "seebeck_mass_in_electron_masses": {"300 K": [6.4, 6.4, 6.4, 5.6], "600 K": [4.7, 4.7, 4.6, 4.2], "900 K": [4.0, 4.0, 3.9, 3.7]}, "highest_power_factor_over_relaxation_time_1e10_W_per_m_K2_s": {"300 K": 7.3, "600 K": 7.4, "900 K": 6.8}, "doping_at_that_power_factor_per_cm3": {"300 K": 6e+20, "600 K": 9e+20, "900 K": 1e+21}, "seebeck_coefficient_at_that_power_factor_microvolt_per_K": {"300 K": 183, "600 K": 198, "900 K": 216}, "gap_of_these_bands_eV": 6.54}, "structure": {"cell": {"a": 6.166, "b": 12.117, "c": 6.985, "beta": 115.51}, "sites": [["K", "4e", 0.1417, 0.1326, 0.386], ["H", "4e", 0.0264, 0.6139, 0.7045], ["H", "4e", 0.4558, 0.7075, 0.2823], ["H", "4e", 0.4711, 0.5192, 0.3106], ["P", "4e", 0.3496, 0.6407, 0.5927], ["O", "4e", 0.0995, 0.6671, 0.5687], ["O", "4e", 0.3667, 0.6208, 0.3856], ["O", "4e", 0.4456, 0.5366, 0.7411], ["O", "4e", 0.475, 0.2386, 0.7889], ["F", "4e", 0.0262, 0.0752, 0.6934]], "relaxed_in": "r²SCAN", "starting_structure": "a measured one from the Crystallography Open Database"}, "ground_state": {"method": "r²SCAN", "program": "dft", "energy_above_hull_meV_per_atom": 0, "magnetic_order": "none"}, "notes_on_the_results": {"notes": ["The holes are so heavy that they may hop rather than move in bands, which the calculation assumes.", "The bands have a gap of 6.54 eV, against a gap of 6.54 eV without spin–orbit coupling.", "The sums count the calculated bands' states within 1.2 eV of the band edges, with BoltzTraP2's limit on the Fermi function's argument (fd._FD_XMAX) set to 60. For the second set, our script finds the mean squared velocity at each energy in bins of 0.005 meV, on up to eight randomly shifted k-meshes.", "BoltzTraP2 interpolated the bands from 301 k-points that symmetry leaves distinct, and misses further points near the edges by about 1 meV. The crystal's lattice planes lie up to 12.1 Å apart, so each k-point near a band edge was put on a line of 12 across the zone, at right angles to those planes. As a check, the sums were repeated with lines of half as many, and with a Fourier series that is smoother from one line to the next, each time with other random shifts. That changes the given tables of Seebeck coefficients and conductivities by 3% or less, with a coefficient's size taken as at least 86 μV/K and at most 500. Any that it changes by over 5%, or doesn't give, is null, as is an axis's coefficient wherever its conductivity is. So is any mass or power factor that rests on one, or itself changes by over 10%, or whose best doping isn't settled.", "The values without an axis are for grains of all orientations side by side. In so low a symmetry the axes are the conductivity's principal ones, which are found anew at each doping and temperature. It can conduct under 5% as well along the third as it does at best, so the coefficient there is of little use.", "The highest power factor is sought among the dopings of 10¹⁷ to 10²¹ per cm³ that give the coefficient the carriers' own sign, and leave the Fermi level within 0.5 eV of the gap. At 900 K it is still rising at one of those limits."]}, "run_times": {"this_property": ["r²SCAN+SOC single point with band energies, 3 runs (40 atoms, 20 k-points): from 29 s (bands at 18 k-points) to 78 s (bands at 40 k-points) on 16 vCPUs (Intel Xeon), summing to 3.0 min.", "r²SCAN+SOC single point with band energies (40 atoms, 20 k-points, bands at 208 k-points): 6.0 min on 16 vCPUs (Intel Xeon).", "BoltzTraP2, band interpolation and Boltzmann transport, 3 runs (40 atoms, 14 bands): from 20 s to 22 s (both of those: 301 irreducible k-points) on 4 vCPUs (AMD EPYC), summing to 62 s.", "Together these used 2.5 vCPU-hours."]}}